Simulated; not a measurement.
{"formula": "AgTaS3", "space_group": "Cmcm", "property": "point defect", "of": {"defect": "V on Ta's site"}, "method": {"name": "HSE06 supercell at one k-point, with the atoms held where r²SCAN left them after a search in PBEsol, and corrected for its size", "program": "VASP 6.6.1, with our DFT code for the band gap and the permittivities, and pydefect 0.10.1 for the correction", "known_error": "Twelve levels of V to Ni in five semiconductors, none an oxide or halide, lay 0.2 eV too near the valence band on average and up to 0.75; those tests had no host whose gap r²SCAN closes."}, "notes": ["Charges from +2 to −2 were calculated, in a supercell of 50 atoms whose images lie 10.3 Å apart. There, at one mean-value k-point, away from Γ, VASP relaxed 24 defect structures with PBEsol, and then, with r²SCAN, the best at each charge that the defect held. A relaxation stops, often at its first step in the second functional, once it is predicted to gain under 4 meV more in the first or 8 meV in the second, and that gain is counted. One that runs out of steps may have up to 50 meV left. The size correction (after Kumagai and Oba) uses a static permittivity of 12 to 20 by axis, from our DFT code's perturbation theory with r²SCAN. That functional gives this crystal next to no gap, so the permittivity is a rough one, from a coarse k-mesh that avoids the points of high symmetry, and with the response to a field in HSE06.", "Where V has a partly filled d or f shell, its levels are less sure, since its structures and spins come from semilocal functionals, and a hybrid too can misplace such a shell.", "An electron that might trap itself beside it wasn't sought. Only the nearest neighbours are listed, so longer bonds may be left out.", "The values leave out spin–orbit coupling.", "The remaining notes are on the crystal's structure and ground state.", "A real form can lie above another if it is made at high pressure or temperature. DFT can also misrank two forms, as r²SCAN puts rutile above anatase, and hcp Co above bcc.", "r²SCAN puts Cu's and Ag's filled d levels too high, so such a compound's gap is typically 0.6 to 1.1 eV too narrow, and can close."], "caution": "Some of these results are doubtful; see the notes after them.", "values": {"host_band_gap_eV": 0.39, "stable_charges": [0, -1], "further_charges_may_be_stable": true, "transition_levels": [{"charges": "0/-1", "above_valence_band_eV": null, "below_conduction_band_eV": null}]}, "structure": {"cell": {"a": 3.387, "b": 14.139, "c": 7.781}, "sites": [["Ag", "4a", 0, 0, 0], ["Ta", "4c", 0, 0.2627, 0.25], ["S", "4c", 0, 0.8962, 0.25], ["S", "8f", 0, 0.3266, 0.5707]], "relaxed_in": "r²SCAN", "starting_structure": "a measured one from the Crystallography Open Database"}, "ground_state": {"method": "r²SCAN", "program": "our DFT code", "energy_above_hull_meV_per_atom": 11, "magnetic_order": "none"}, "notes_on_the_results": {"notes": ["VASP then ran HSE06 on three of the defect's structures and on the perfect cell, with the atoms held. Those are the states that were stable in r²SCAN or might become so, with any other spin that lay lowest in PBEsol but that neither of the two could hold, and the hybrid hasn't tested any other charge. The valence-band top is the perfect cell's highest level, moved by r²SCAN's step from its k-point to the true top, and the gap of 0.4 eV is HSE06's by our DFT code.", "As the Fermi level rises through the gap, the defect's charge goes from 0 to −1. (0/−1) isn't settled: at a charge of 0, a further hole may well be held like the one before it, but this method can't show by how much. It isn't known whether the defect can turn positive.", "Counting from the valence-band top, the study from r²SCAN's energies, in the same gap, has (0/−1) at 0.22 eV.", "At a charge of −1, with one unpaired electron and 76% of the atoms' spin on one V, it has 8 S at 2.49 to 2.60 Å, where Ta had 8 S at 2.53 to 2.65 Å.", "These further numbers aren't settled. By HSE06's own states, at +1, 0 and −1, (0/−1) lies 0.14 eV inside the valence band.", "In r²SCAN the crystal's bands meet or nearly do, so its step to the valence-band top is rough.", "The remaining notes are on the crystal's structure and ground state.", "The crystal lies 11 meV per atom above another structure of this formula, one from our own calculations in space group P-1."]}, "run_times": {"this_property": ["Our DFT code, r²SCAN single point (10 atoms, 60 k-points): 10 s on 4 vCPUs (Intel Xeon).", "Our DFT code, HSE06 single point with band energies, 2 runs (10 atoms, 80 k-points): 31 s (bands at 1 k-point) and 58 s (bands at 6 k-points) on 16 vCPUs (AMD EPYC).", "Our DFT code, HSE06 single point (10 atoms, 80 k-points): 23 s on 16 vCPUs (AMD EPYC).", "Our DFT code, r²SCAN single point with band energies (10 atoms, 108 k-points, bands at 4 k-points): 14 s on 4 vCPUs (Intel Xeon).", "Our DFT code, r²SCAN DFPT permittivity and Born charges with their ground state, stopped by an error (10 atoms, 60 k-points): 3.4 min on 16 vCPUs (Intel Xeon).", "Our DFT code, HSE06 DFPT permittivity and Born charges with their ground state (10 atoms, 60 k-points): 7.6 min on 32 vCPUs (AMD EPYC).", "Our DFT code, r²SCAN DFPT Γ-point phonons with their ground state (10 atoms, 60 k-points): 8.9 min on 16 vCPUs (Intel Xeon).", "pydefect, finite-size charge corrections, 25 runs: 2 to 3 s each on 4 vCPUs, summing to 52 s.", "Its runs, timed or not, include those on the perfect crystal, and the semilocal search for the defect's structures."]}}